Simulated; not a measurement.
{"formula": "Y2Pd3AgSn4", "space_group": "P-4m2", "property": "Mössbauer parameters", "of": {"nucleus": "119Sn"}, "method": {"name": "r²SCAN", "program": "dft", "known_error": "In our tests its isomer shifts missed 27 measured ones by 0.12 mm/s on average, and its splittings were typically a quarter off, and too large for tin(II)."}, "notes": ["The parameters are for atoms at rest. Velocities are for the γ ray of 23.87 keV. The splitting has the sign of eQVzz, for the excited level's tabulated quadrupole moment Q of −132 mb (Stone, IAEA, INDC(NDS)-0833, 2021). A site's number counts its element's sites in the structure's order.", "The isomer shift is against CaSnO₃ or SnO₂, from the density at the nucleus by a straight line that is fitted to the measured shifts of 27 sites. How well it ranks similar crystals hasn't been tested.", "Spin–orbit coupling is left out, which can move the gradients at and beside Sn. In our tests it moved some heavy elements' by next to nothing, and Bi's in Bi₂Se₃ by over half."], "structure": {"cell": {"a": 4.388, "c": 11.357}, "sites": [["Y", "2g", 0, 0.5, 0.2435], ["Pd", "1a", 0, 0, 0], ["Pd", "2g", 0, 0.5, 0.6352], ["Ag", "1b", 0.5, 0.5, 0], ["Sn", "1c", 0.5, 0.5, 0.5], ["Sn", "1d", 0, 0, 0.5], ["Sn", "2g", 0, 0.5, 0.8612]], "relaxed_in": "r²SCAN", "starting_structure": "a guess, made by putting other elements into a known structure and scaling its cell"}, "values": {"sites": {"Sn1": {"isomer_shift_mm_per_s": 1.67, "quadrupole_splitting_mm_per_s": 0.83, "Vzz_1e21_V_per_m2": -9.99, "asymmetry": 0, "Vzz_axis": "along c"}, "Sn2": {"isomer_shift_mm_per_s": 1.68, "quadrupole_splitting_mm_per_s": 0.81, "Vzz_1e21_V_per_m2": -9.72, "asymmetry": 0, "Vzz_axis": "along c"}, "Sn3": {"isomer_shift_mm_per_s": 1.66, "quadrupole_splitting_mm_per_s": 0.1, "Vzz_1e21_V_per_m2": -1.1, "asymmetry": 0.75, "Vzz_axis": "at right angles to c"}}, "mean_isomer_shift_mm_per_s": 1.67}, "ground_state": {"method": "r²SCAN", "program": "dft", "energy_above_hull_meV_per_atom": 60, "magnetic_order": "none"}, "notes_on_the_results": {"notes": ["At Sn3, a coarser mesh of k-points changes the quadrupole splitting by 0.01 mm/s.", "By Löwdin's projections, Sn1's valence shell holds 1.34 s and 2.85 p electrons, of which the p orbital along the axis of Vzz holds 1.11 electrons, and the two across it 0.87 each on average; Sn2's valence shell holds 1.34 s and 2.85 p electrons, of which the p orbital along the axis of Vzz holds 1.11 electrons, and the two across it 0.87 each on average; Sn3's valence shell holds 1.40 s and 3.17 p electrons, of which the p orbital along the axis of Vzz holds 1.07 electrons, and the two across it 1.05 each on average. These counts move charge from anions to cations, so they compare only between sites with like neighbours, and to about 0.03 electron. In our tests such counts followed large changes of a gradient, but not always those of about 10%. In a few test crystals an s electron was worth about +3.6 mm/s of shift, and a p electron −0.4."]}, "run_times": {"this_property": ["r²SCAN single point with electric field gradients (10 atoms, 1,690 k-points): 25 s on 16 vCPUs (AMD EPYC).", "r²SCAN single point with electric field gradients (10 atoms, 800 k-points): 56 s on 4 vCPUs (AMD EPYC).", "r²SCAN single point (10 atoms, 384 k-points): 35 s on 4 vCPUs (AMD EPYC).", "Together these used 13 vCPU-minutes."]}}